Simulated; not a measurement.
{"property": "how strain changes a point defect's energies", "host": "fcc Ir", "formula": "Ir", "defect": "Pt on a site of Ir", "symbol": "Pt_Ir", "method": "Plane-wave PAW DFT, in a supercell of 108 sites with 6×6×6 k-points, Methfessel–Paxton smearing of 0.2 eV and the defect's own symmetry, at 0 K and without vibrations, dispersion or spin–orbit coupling. It started on that site and was rattled and relaxed, and no other site was searched. PBEsol relaxed the atoms to 0.005 eV/Å without strain, and to 0.01 at each strain of the series. r²SCAN and RPBE each moved the atoms again, without strain. Each method has its own lattice and elastic constants, and its cutoff's middle is 390 eV in PBEsol, 570 eV in r²SCAN and 390 eV in RPBE. Each relaxed cell was searched for lower electronic states of that symmetry. A strained one starts from the unstrained structure and magnetic order, so another form may come lower under strain. Dipoles come from the stress less the perfect supercell's, averaged over the defect's own symmetry.", "known_error": "On about 4×4×4 k-points the main method (PBEsol, or RPBE in Fe, Co and Ni) missed 63 measured volumes of solutes and vacancies in elemental metals by just over 25% of their mean size on average, with every clear sign right, which narrowly fails a mark that was set beforehand. It was worst in iron and for both vacancies that were checked, whose contractions came out about twice the measured ones. No compound was checked. The series' departures from straight lines depend on the k-mesh, and are unsure.", "definitions": "Strain and stress are positive in tension. The conventional cell's a lies along x and its b in the plane of x and y, and tensors are listed as xx, yy, zz, yz, xz and xy. The elastic dipole is minus the formation energy's slope in the strain, with the atoms' chemical potentials fixed. The relaxation volume is that energy's slope in the pressure, where 1 Å³ is 6.24 meV/GPa. It's the crystal's change of volume at a fixed number of sites. An atom's listed neighbours are only its nearest, and may leave out bonds that are over about a tenth longer. Under biaxial strain the crystal is a film on the named plane with a free face, and under uniaxial stress a bar along the named direction with free sides, both by linear elasticity.", "notes": [], "host_crystal": {"space_group": "Fm-3m", "a_b_c_Å": {"PBEsol": [3.83, 3.83, 3.83], "r²SCAN": [3.845, 3.845, 3.845], "RPBE": [3.886, 3.886, 3.886]}, "volume_per_atom_Å3": {"PBEsol": 14.05, "r²SCAN": 14.21, "RPBE": 14.67}, "bulk_modulus_GPa": {"PBEsol": 387, "r²SCAN": 378, "RPBE": 332}, "elastic_constants_in_PBEsol_GPa": {"C11": 649, "C12": 257, "C44": 286}}, "structure_in_PBEsol": {"point_group_within_0.04_Å": "m-3m", "in_words": "One Pt has 12 Ir at 2.73 Å, and lies on a site of Ir, which in the perfect crystal has 12 neighbours at a mean 2.71 Å.", "nearest_atoms_Å": ["Pt 0.00 0.00 0.00", "Ir 1.93 1.93 0.00", "Ir 1.93 0.00 1.93", "Ir 1.93 0.00 -1.93", "Ir -1.93 1.93 0.00", "Ir -1.93 -1.93 0.00", "Ir 0.00 -1.93 -1.93", "Ir -1.93 0.00 1.93", "Ir 0.00 1.93 1.93", "Ir 0.00 -1.93 1.93", "Ir 1.93 -1.93 0.00", "Ir -1.93 0.00 -1.93", "Ir 0.00 1.93 -1.93"]}, "Bader_charges_and_volumes_in_PBEsol": "Pt -0.17 e and 14.5 Å³", "elastic_dipole_eV": {"PBEsol": [2.3, 2.3, 2.3, 0.0, 0.0, 0.0], "r²SCAN": [2.4, 2.4, 2.4, 0.0, 0.0, 0.0], "RPBE": [2.4, 2.4, 2.4, 0.0, 0.0, 0.0]}, "relaxation_volume_Å3": {"PBEsol": 0.9, "r²SCAN": 1.0, "RPBE": 1.2}, "slopes_of_the_formation_energy": {"meV_per_%_of_biaxial_strain": {"(1 1 1)": {"PBEsol": -34, "r²SCAN": -36, "RPBE": -36}}, "meV_per_%_of_strain_under_uniaxial_stress": {"[1 0 0]": {"PBEsol": -10, "r²SCAN": -11, "RPBE": -11}}}, "agreement_of_the_methods": "Each of the defect's volumes and slopes has 3 methods. Of the 3 that aren't close to zero, they agree on every sign, and their range is a median 7% of the largest size.", "series_in_PBEsol": {"hydrostatic_pressure": {"volume_change_%": [-1.5, 0.0, 1.5], "pressure_GPa": [6.04, 0.0, -5.57], "defect": {"change_in_formation_energy_meV": [34, 0, -34], "mean_distance_from_Pt_to_its_12_nearest_Ir_Å": [2.712, 2.727, 2.742]}}, "biaxial_strain_on_(1 1 1)": {"strain_%": [-2.0, -1.0, 0.0, 1.0, 2.0], "stress_GPa": [-19.63, -9.21, 0.0, 8.11, 15.22], "volume_change_per_unit_strain": 1.49, "defect": {"change_in_formation_energy_meV": [58, 32, 0, -36, -77], "mean_distance_from_Pt_to_its_12_nearest_Ir_Å": [2.699, 2.712, 2.727, 2.742, 2.757]}}, "uniaxial_stress_along_[1 0 0]": {"strain_%": [-1.0, 0.0, 1.0], "stress_GPa": [-5.1, 0.0, 4.96], "volume_change_per_unit_strain": 0.43, "defect": {"change_in_formation_energy_meV": [9, 0, -11], "mean_distance_from_Pt_to_its_12_nearest_Ir_Å": [2.723, 2.727, 2.731]}}}, "run_times": ["PBEsol relaxation, in the DFT code (108 atoms): 39 s on 32 vCPUs (AMD EPYC).", "PBEsol relaxation and search for lower states of the perfect supercell, in the DFT code (108 atoms): 84 s on 32 vCPUs (AMD EPYC).", "PBEsol relaxation and search for lower states, in the DFT code (108 atoms): 265 s on 32 vCPUs (AMD EPYC).", "PBEsol relaxations and searches for lower states under strain of the perfect supercell, in the DFT code, 3 runs (108 atoms): 140 to 717 s each on 32 vCPUs (AMD EPYC).", "PBEsol relaxations and searches for lower states under strain, in the DFT code, 3 runs (108 atoms): 610 to 3,138 s each on 32 vCPUs (AMD EPYC, Intel Xeon).", "r²SCAN relaxation and search for lower states of the perfect supercell, in the DFT code (108 atoms): 157 s on 32 vCPUs (AMD EPYC).", "r²SCAN relaxation and search for lower states, in the DFT code (108 atoms): 1,066 s on 32 vCPUs (Intel Xeon).", "RPBE relaxation and search for lower states of the perfect supercell, in the DFT code (108 atoms): 80 s on 32 vCPUs (AMD EPYC).", "RPBE relaxation and search for lower states, in the DFT code (108 atoms): 377 s on 32 vCPUs (Intel Xeon)."]}